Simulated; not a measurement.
{"formula": "Ca3Ag4Si4", "space_group": "Immm", "property": "plasma frequency and Fermi velocity", "method": {"name": "r²SCAN", "program": "The DFT code and BoltzTraP2 26.3.1", "known_error": "In our tests on 28 metals, its plasma frequencies missed the measured ones by 13% in the median and were mostly too high, most of all in the magnets Fe and FeSn, at 1.7 and 2.6 times the measured."}, "notes": ["BoltzTraP2 interpolated the bands from 1149 irreducible k-points. The sums over the Fermi surface are at 300 K, without spin–orbit coupling. The plasma frequency is Drude's, unscreened. All electrons are taken to have one mean free path λ, which isn't calculated. Correlations that make electrons heavier are left out."], "structure": {"cell": {"a": 4.177, "b": 4.283, "c": 25.657}, "sites": [["Ca", "2a", 0, 0, 0], ["Ca", "4j", 0.5, 0, 0.3519], ["Ag", "4i", 0, 0, 0.2514], ["Ag", "4j", 0.5, 0, 0.0949], ["Si", "4i", 0, 0, 0.4552], ["Si", "4j", 0.5, 0, 0.1914]], "relaxed_in": "r²SCAN", "starting_structure": "a calculated one from the Alexandria database"}, "values": {"plasma_frequency_eV": 4.33, "rms_fermi_velocity_1e5_m_per_s": 5.94, "resistivity_times_mean_free_path_1e-16_ohm_m2": 16.4, "lowest_plasma_frequency_eV": 4.15, "highest_plasma_frequency_eV": 4.52, "resistivity_times_mean_free_path_along_best_axis_1e-16_ohm_m2": 15.4, "resistivity_times_mean_free_path_along_worst_axis_1e-16_ohm_m2": 18.6}, "ground_state": {"method": "r²SCAN", "program": "dft", "energy_above_hull_meV_per_atom": 79, "magnetic_order": "none"}, "notes_on_the_results": {"notes": ["The plasma frequency is 4.52 eV along b, 4.32 along a and 4.15 along c, with a root mean square of 4.33. On their own k-mesh, these sums have 0.43 states per eV and atom at the Fermi level.", "The resistivity times λ is 15.4 × 10⁻¹⁶ Ω m² along a, 15.5 along b and 18.6 along c, with a harmonic mean of 16.4."]}, "run_times": {"this_property": ["r²SCAN single point with band energies, 7 runs (11 atoms, 200 k-points): from 10 s (bands at 75 k-points) to 30 s (bands at 1,149 k-points) on 16 vCPUs (AMD EPYC), summing to 2.1 min.", "BoltzTraP2, band interpolation and Boltzmann transport, 4 runs (11 atoms, 7 bands): from 5 s (75 irreducible k-points) to 8 s (1,149 irreducible k-points) on 4 vCPUs (AMD EPYC), summing to 25 s.", "Together these used 36 vCPU-minutes."]}}